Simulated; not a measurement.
{"formula": "SrMgAu11", "space_group": "C2/m", "property": "Mössbauer parameters", "of": {"nucleus": "197Au"}, "method": {"name": "r²SCAN", "program": "dft", "known_error": "Those of linear gold(I) were 11 to 38% too small, and those of square-planar gold(III) up to 1.9 mm/s off, most of all where the measured one is near zero."}, "notes": ["Spin–orbit coupling is left out, which can move the gradients at and beside Au. In our tests it moved some heavy elements' by next to nothing, and Bi's in Bi₂Se₃ by over half.", "Where the asymmetry is near 1, the signs and Vzz's axis say little."], "structure": {"cell": {"a": 5.595, "b": 13.181, "c": 7.357, "beta": 112.51}, "sites": [["Sr", "2a", 0, 0, 0], ["Mg", "2c", 0, 0, 0.5], ["Au", "2d", 0, 0.5, 0.5], ["Au", "4e", 0.25, 0.25, 0], ["Au", "8j", 0.1181, 0.3921, 0.2218], ["Au", "8j", 0.1644, 0.1721, 0.3503]], "relaxed_in": "r²SCAN", "starting_structure": "a calculated one from the Alexandria database"}, "values": {"sites": {"Au1": {"isomer_shift_mm_per_s": null, "quadrupole_splitting_mm_per_s": 1.89, "Vzz_1e21_V_per_m2": 17.2, "asymmetry": 0.47, "Vzz_axis": "at 85° to its shortest bond (to Au)"}, "Au2": {"isomer_shift_mm_per_s": null, "quadrupole_splitting_mm_per_s": 2.28, "Vzz_1e21_V_per_m2": 18.7, "asymmetry": 0.99}, "Au3": {"isomer_shift_mm_per_s": null, "quadrupole_splitting_mm_per_s": -2.2, "Vzz_1e21_V_per_m2": -20.7, "asymmetry": 0.18, "Vzz_axis": "at 45° to its shortest bond (to Mg)"}, "Au4": {"isomer_shift_mm_per_s": null, "quadrupole_splitting_mm_per_s": -1.33, "Vzz_1e21_V_per_m2": -11.7, "asymmetry": 0.66, "Vzz_axis": "at 58° to its shortest bond (to Mg)"}}}, "ground_state": {"method": "r²SCAN", "program": "dft", "energy_above_hull_meV_per_atom": 34, "magnetic_order": "none"}, "notes_on_the_results": {"notes": ["The parameters are for atoms at rest. Velocities are for the γ ray of 77.3 keV. The splitting has the sign of eQVzz, for the ground level's tabulated quadrupole moment Q of +547 mb (Stone, IAEA, INDC(NDS)-0833, 2021). A site's number counts its element's sites in the structure's order.", "At Au1 the isomer shift comes out as +1.07 mm/s.", "At Au2 the isomer shift comes out as +0.47 mm/s.", "At Au2 the asymmetry is so near 1 that the quadrupole splitting and Vzz have no sign.", "At Au3 the isomer shift comes out as +1.21 mm/s.", "At Au4 the isomer shift comes out as +1.06 mm/s.", "By Löwdin's projections in the DFT code, Au1's d orbitals hold 9.73 electrons, and dxy + dx²−y² − (dxz + dyz)/2 − dz² is −0.02, with z along the axis of Vzz; Au2's d orbitals hold 9.74 electrons, and dxy + dx²−y² − (dxz + dyz)/2 − dz² is +0.03, with z along the axis of Vzz; Au3's d orbitals hold 9.76 electrons, and dxy + dx²−y² − (dxz + dyz)/2 − dz² is +0.03, with z along the axis of Vzz. These counts move charge from anions to cations, so they compare only between sites with like neighbours, and to about 0.03 electron. A positive imbalance makes Vzz more positive, but uneven p orbitals, which aren't counted, often outweigh it.", "The isomer shift is against a source in Pt, from the density at the nucleus by a straight line that is fitted to the measured shifts of 12 sites. It misses those by nearly a fifth of their range, so the shift isn't given as a value."]}, "run_times": {"this_property": ["r²SCAN single point with electric field gradients (13 atoms, 756 k-points): 97 s on 16 vCPUs (Intel Xeon).", "r²SCAN single point with electric field gradients on a coarser k-mesh as a check (13 atoms, 420 k-points): 89 s on 4 vCPUs (Intel Xeon).", "r²SCAN single point (13 atoms, 420 k-points): 45 s on 16 vCPUs (Intel Xeon).", "Together these used 44 vCPU-minutes."]}}